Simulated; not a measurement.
{"material": "amorphous SiO₂/largely crystalline HfO₂ with an oxide layer of 50% Na and 50% Ti", "family": "dipole layers between amorphous silica and largely crystalline hafnia", "design": {"dopant": "Ti", "codopant": "Na", "share": 50}, "added_cations_1e14_per_cm2": {"Na": 3.63, "Ti": 3.63}, "method": "Learned potentials made this structure. NEP89 quenched the two films, and PET-MAD relaxed them, and then, with every mass set to 25 u, melted the middle of the stack at 5000 K, held it at 3200 K for 4.5 ps, cooled it to 1400 K in 9 ps and then to 100 K, and relaxed it. r²SCAN at 500 eV (PAW, Γ point, dipole correction) then relaxed it for up to 12 steps, towards 0.12 eV/Å. Atoms tagged 0 stayed where the potentials put them, and those tagged 2 moved as one body. The undoped stacks' and crystalline oxides' values were calculated beforehand in the DFT code, with the same PAW files. A threshold shift is the vacuum step of a blank, which is the same stack with a layer of HfO₂, less this stack's.", "check_against_measurements": "This method missed its check: for six elements, differences between mean shifts were 0.32 V off, where 0.25 was allowed and predicting no change gives 0.44. That supports a large change's direction, and not its size. The other quantities are unchecked. No measured shift was compared for Na. Measured with Ti alone, in other stacks: about +0.25 V for 1 nm of its oxide (Maeng et al., Applied Physics Letters 96, 082905, 2010).", "limits": "There is no silicon channel, gate metal or fixed charge, and the layer was put at the interface by hand. The potentials have no explicit long-range electrostatics. PET-MAD's energies favour large dipoles more than r²SCAN's do, so it probably exaggerates differences between layers. The slab's free faces can set its gap. The melt's height is fixed by an assumed volume for each oxide, which the added thickness mostly repeats.", "note": "This is one small glass. Its step scatters from glass to glass by 0.6 to 1.2 V, depending on the layer, so only the mean of many is a prediction. A state's shares are as the DFT code divides it among the atoms, and another division would give other shares.", "zero_of_the_shifts": "The blank only adds HfO₂ to HfO₂, which should shift nothing, yet its vacuum step lies 0.26 ± 0.05 V from that of the stack with no layer, for an unknown cause. So the zero of these shifts is unsure by about that much, and those from the blank were mostly more negative than the measured ones.", "threshold_shift_of_all_cells_V": {"mean": -0.97, "standard_error": 0.075, "cells": 127, "mean_from_the_stack_with_no_layer": -0.704}, "r2SCAN": {"vacuum_step_hafnia_less_silica_eV": -0.787, "slab_gap_eV": 3.473, "highest_filled_state_shares": {"O": 0.96, "Si": 0.0, "Hf": 0.04, "Ti": 0.0, "Na": 0.0}, "lowest_empty_state_shares": {"O": 0.18, "Si": 0.01, "Hf": 0.01, "Ti": 0.8, "Na": 0.0}, "threshold_shift_V": -0.239, "largest_force_left_eV_per_angstrom": 0.08, "dopants": {"Na": {"effective_coordination_number": 3.86, "oxygen_bond_angstrom": 2.381, "share_of_its_oxygens_on_Si": 0.69, "share_of_its_oxygens_on_Hf": 0.31}, "Ti": {"effective_coordination_number": 4.65, "oxygen_bond_angstrom": 1.909, "share_of_its_oxygens_on_Si": 0.29, "share_of_its_oxygens_on_Hf": 0.59}}, "Si_O_Si_bridges": 43, "oxygens_on_one_Si": 10, "O_O_bonds": 0}, "structure_from_the_learned_potentials": {"cell_angstrom": [10.5, 10.5, 29.0], "elements": "O Si O Si O O O O O O Si O Si O O O O Si O Si O O O Si O O Si O O O O Si Si Si O O Si O Si O O O O O O O Si Si Si O Si O Si Si O Si O O O O Si O Si Si O O O O O O Si O O Hf O O O O O O O Hf O O Hf O O Hf Hf Hf Hf O O O O O Hf O O O O O Hf O Hf Hf Hf O Hf O Hf Hf O O O Hf O Hf Hf O O O O Hf O O O O O O Hf O O Hf O O Hf O O Hf Hf O O O O O Ti Na Ti O O O Na Ti Na O O O Na Ti O O", "tags": "100011000101101101011011100110011111000111001110001001111000010000000100112112122211122211122211212112212121122112112112212212222112221121122211111111111111111111", "positions_angstrom": [[1.657, 3.758, 10.178], [8.499, 0.38, 6.702], [6.005, 5.307, 8.294], [9.253, 5.872, 7.237], [6.578, 1.074, 13.025], [6.837, 3.606, 10.308], [2.183, 1.842, 8.482], [8.112, 10.235, 8.145], [0.698, 2.908, 6.562], [6.251, 8.885, 9.383], [9.8, 2.844, 7.409], [6.054, 5.117, 12.241], [1.058, 2.329, 9.567], [5.594, 0.103, 7.675], [4.282, 4.012, 9.832], [8.692, 0.789, 11.421], [1.512, 9.627, 8.151], [6.505, 8.248, 10.829], [10.091, 1.973, 8.746], [9.049, 6.626, 10.131], [4.453, 6.662, 13.719], [7.318, 10.379, 5.69], [6.523, 0.85, 10.146], [4.74, 6.141, 12.219], [6.661, 9.424, 11.913], [7.854, 5.862, 6.404], [1.434, 7.113, 6.388], [0.306, 0.204, 12.939], [2.306, 8.309, 10.205], [1.994, 0.681, 6.122], [9.397, 4.352, 7.775], [10.388, 9.295, 13.69], [10.235, 0.402, 11.43], [3.148, 3.942, 10.982], [8.771, 9.255, 13.662], [7.975, 7.592, 10.8], [5.011, 2.874, 6.487], [5.503, 6.865, 6.186], [4.252, 7.87, 6.194], [10.467, 9.538, 10.589], [0.084, 6.891, 10.627], [0.782, 1.518, 10.925], [9.069, 6.907, 8.5], [4.816, 9.271, 5.478], [8.657, 5.22, 10.869], [0.763, 8.211, 12.691], [7.424, 4.409, 11.613], [2.5, 8.381, 8.543], [2.096, 2.129, 6.878], [8.59, 2.023, 6.679], [0.866, 8.269, 11.024], [5.71, 4.23, 5.906], [5.738, 3.947, 9.17], [0.881, 5.032, 15.357], [3.341, 5.482, 11.636], [7.1, 0.481, 11.644], [3.297, 2.88, 12.13], [1.685, 7.072, 8.007], [0.053, 6.23, 6.269], [9.991, 10.393, 6.396], [1.025, 9.971, 6.621], [6.14, 2.822, 18.224], [6.66, 10.376, 8.857], [6.28, 5.552, 6.693], [3.852, 8.416, 7.661], [5.303, 1.534, 5.605], [3.381, 3.003, 6.453], [5.571, 2.79, 8.031], [1.128, 8.597, 5.793], [8.029, 3.626, 12.887], [5.718, 0.02, 6.052], [2.946, 6.941, 5.702], [0.495, 9.38, 15.189], [8.171, 9.148, 18.018], [6.454, 9.25, 21.702], [3.336, 7.994, 16.426], [2.915, 5.486, 17.885], [6.452, 4.004, 21.703], [2.18, 4.993, 14.363], [8.204, 3.678, 23.514], [8.204, 8.929, 23.515], [4.702, 5.118, 21.996], [5.751, 9.72, 15.366], [1.196, 0.123, 19.91], [9.96, 1.19, 19.327], [9.953, 9.252, 21.698], [1.21, 1.235, 23.461], [8.202, 10.367, 21.988], [3.422, 6.249, 15.384], [2.867, 1.121, 19.256], [8.136, 3.874, 18.199], [9.956, 1.277, 21.507], [4.704, 1.235, 23.461], [2.95, 4.005, 21.704], [7.93, 1.49, 15.104], [6.427, 10.371, 17.996], [4.704, 10.366, 21.989], [4.61, 7.924, 19.057], [1.201, 3.676, 23.522], [1.259, 5.369, 19.873], [1.146, 6.575, 15.939], [6.453, 6.528, 21.512], [2.952, 7.782, 23.093], [8.194, 5.317, 19.856], [2.952, 2.529, 23.088], [4.734, 4.307, 17.97], [9.953, 2.531, 23.089], [4.728, 4.96, 16.06], [0.911, 8.382, 16.945], [1.199, 8.929, 23.516], [1.203, 5.116, 21.996], [9.902, 6.513, 19.314], [3.304, 10.416, 17.733], [2.956, 1.282, 21.501], [9.646, 7.621, 17.506], [2.989, 6.778, 19.422], [4.699, 3.676, 23.517], [6.455, 6.769, 19.319], [4.852, 9.21, 17.221], [9.956, 4.001, 21.702], [8.196, 1.239, 23.459], [10.276, 2.098, 14.987], [1.209, 6.488, 23.465], [1.202, 10.368, 21.988], [8.214, 7.798, 19.587], [2.958, 6.532, 21.509], [2.952, 9.256, 21.706], [9.953, 6.527, 21.512], [8.205, 6.487, 23.467], [10.0, 4.838, 18.168], [6.566, 1.269, 19.404], [6.451, 1.278, 21.503], [4.704, 8.925, 23.515], [6.454, 7.779, 23.093], [3.289, 2.969, 18.461], [9.153, 2.017, 17.519], [9.953, 7.784, 23.091], [6.595, 5.306, 17.962], [6.612, 7.89, 17.5], [6.451, 2.53, 23.086], [8.205, 5.117, 21.994], [4.703, 6.485, 23.471], [4.704, 0.543, 19.932], [8.269, 10.462, 19.755], [5.264, 7.302, 11.215], [1.328, 7.771, 18.87], [7.247, 10.298, 14.555], [1.609, 2.134, 13.436], [9.488, 0.883, 16.141], [10.085, 4.769, 14.442], [4.726, 5.377, 19.808], [0.972, 2.53, 19.099], [0.861, 5.564, 12.469], [8.808, 3.288, 14.628], [5.185, 2.794, 13.325], [8.035, 4.029, 16.032], [8.313, 9.837, 16.083], [8.282, 2.528, 19.718], [6.935, 6.119, 15.872], [1.419, 4.116, 18.313], [1.192, 3.935, 16.517], [10.204, 10.226, 17.712]]}, "structure_after_r2SCAN": {"cell_angstrom": [10.5, 10.5, 29.0], "elements": "O Si O Si O O O O O O Si O Si O O O O Si O Si O O O Si O O Si O O O O Si Si Si O O Si O Si O O O O O O O Si Si Si O Si O Si Si O Si O O O O Si O Si Si O O O O O O Si O O Hf O O O O O O O Hf O O Hf O O Hf Hf Hf Hf O O O O O Hf O O O O O Hf O Hf Hf Hf O Hf O Hf Hf O O O Hf O Hf Hf O O O O Hf O O O O O O Hf O O Hf O O Hf O O Hf Hf O O O O O Ti Na Ti O O O Na Ti Na O O O Na Ti O O", "tags": "100011000101101101011011100110011111000111001110001001111000010000000100112112122211122211122211212112212121122112112112212212222112221121122211111111111111111111", "positions_angstrom": [[1.684, 3.712, 10.252], [8.499, 0.38, 6.702], [6.005, 5.307, 8.294], [9.253, 5.872, 7.237], [6.667, 1.081, 12.997], [6.845, 3.573, 10.276], [2.183, 1.842, 8.482], [8.112, 10.235, 8.145], [0.698, 2.908, 6.562], [6.303, 8.875, 9.374], [9.8, 2.844, 7.409], [6.161, 5.08, 12.224], [1.069, 2.316, 9.572], [5.594, 0.103, 7.675], [4.262, 4.022, 9.756], [8.723, 0.717, 11.337], [1.512, 9.627, 8.151], [6.579, 8.233, 10.813], [10.091, 1.973, 8.746], [9.093, 6.61, 10.113], [4.629, 6.708, 13.651], [7.318, 10.379, 5.69], [6.499, 0.855, 10.133], [4.853, 6.114, 12.181], [6.709, 9.418, 11.896], [7.854, 5.862, 6.404], [1.434, 7.113, 6.388], [0.361, 0.081, 12.83], [2.377, 8.285, 10.185], [1.994, 0.681, 6.122], [9.397, 4.352, 7.775], [10.538, 9.156, 13.574], [10.257, 0.3, 11.344], [3.229, 3.898, 10.979], [8.926, 9.032, 13.522], [8.055, 7.593, 10.817], [5.011, 2.874, 6.487], [5.503, 6.865, 6.186], [4.252, 7.87, 6.194], [10.486, 9.424, 10.522], [0.149, 6.817, 10.561], [0.818, 1.416, 10.868], [9.069, 6.907, 8.5], [4.816, 9.271, 5.478], [8.685, 5.188, 10.768], [0.924, 8.098, 12.608], [7.499, 4.366, 11.549], [2.5, 8.381, 8.543], [2.096, 2.129, 6.878], [8.59, 2.023, 6.679], [0.93, 8.188, 10.963], [5.71, 4.23, 5.906], [5.738, 3.947, 9.17], [1.181, 4.966, 15.133], [3.455, 5.436, 11.622], [7.12, 0.482, 11.604], [3.485, 2.8, 12.066], [1.685, 7.072, 8.007], [0.053, 6.23, 6.269], [9.991, 10.393, 6.396], [1.025, 9.971, 6.621], [6.542, 2.75, 17.943], [6.66, 10.376, 8.857], [6.28, 5.552, 6.693], [3.852, 8.416, 7.661], [5.303, 1.534, 5.605], [3.381, 3.003, 6.453], [5.571, 2.79, 8.031], [1.128, 8.597, 5.793], [8.19, 3.565, 12.752], [5.718, 0.02, 6.052], [2.946, 6.941, 5.702], [0.721, 9.337, 15.021], [8.556, 9.065, 17.779], [6.875, 9.2, 21.409], [3.558, 7.962, 16.311], [3.34, 5.46, 17.542], [6.873, 3.953, 21.41], [2.503, 4.949, 14.178], [8.626, 3.627, 23.221], [8.625, 8.878, 23.222], [5.123, 5.067, 21.704], [6.05, 9.598, 15.183], [1.621, 0.063, 19.617], [10.375, 1.119, 19.046], [10.374, 9.201, 21.405], [1.632, 1.185, 23.169], [8.624, 10.316, 21.696], [3.678, 6.143, 15.318], [3.267, 1.103, 18.994], [8.544, 3.816, 17.945], [10.377, 1.226, 21.214], [5.126, 1.185, 23.168], [3.372, 3.954, 21.411], [8.324, 1.406, 14.832], [6.798, 10.285, 17.756], [5.126, 10.315, 21.696], [5.003, 7.873, 18.812], [1.622, 3.625, 23.229], [1.706, 5.286, 19.573], [1.44, 6.497, 15.748], [6.874, 6.477, 21.219], [3.374, 7.731, 22.8], [8.585, 5.258, 19.573], [3.374, 2.478, 22.796], [5.159, 4.228, 17.67], [10.375, 2.48, 22.797], [5.102, 4.822, 15.755], [1.316, 8.352, 16.74], [1.62, 8.878, 23.223], [1.624, 5.065, 21.703], [10.306, 6.464, 19.032], [3.696, 10.43, 17.452], [3.377, 1.231, 21.208], [10.028, 7.575, 17.273], [3.39, 6.716, 19.13], [5.12, 3.625, 23.224], [6.864, 6.691, 19.042], [5.2, 9.154, 17.041], [10.378, 3.95, 21.41], [8.617, 1.188, 23.166], [10.641, 2.051, 14.745], [1.63, 6.437, 23.172], [1.623, 10.317, 21.695], [8.606, 7.732, 19.35], [3.379, 6.481, 21.216], [3.373, 9.205, 21.414], [10.374, 6.477, 21.219], [8.626, 6.437, 23.174], [10.397, 4.79, 17.902], [6.974, 1.208, 19.122], [6.873, 1.227, 21.21], [5.126, 8.874, 23.222], [6.875, 7.729, 22.801], [3.67, 2.948, 18.18], [9.548, 1.938, 17.251], [10.375, 7.733, 22.798], [6.997, 5.241, 17.675], [7.001, 7.814, 17.252], [6.872, 2.48, 22.794], [8.626, 5.067, 21.701], [5.125, 6.434, 23.178], [5.109, 0.495, 19.642], [8.68, 10.405, 19.473], [5.359, 7.245, 11.137], [1.691, 7.7, 18.658], [7.524, 10.203, 14.384], [1.876, 1.836, 13.252], [9.886, 0.806, 15.875], [10.39, 4.706, 14.214], [5.115, 5.317, 19.504], [1.378, 2.464, 18.836], [1.023, 5.439, 12.293], [9.115, 3.188, 14.406], [5.333, 2.88, 13.435], [8.385, 3.946, 15.805], [8.631, 9.817, 15.878], [8.695, 2.467, 19.444], [7.272, 6.038, 15.563], [1.84, 4.037, 18.045], [1.544, 3.849, 16.266], [10.612, 10.156, 17.459]]}, "run_times": ["melt and quench of 2 cells with the learned potential PET-MAD, 64 runs (162 atoms): 1,758 to 5,861 s each on 4 vCPUs (AMD EPYC, Intel Xeon).", "r²SCAN relaxation, 127 runs (162 atoms): 90 to 885 s each on 16 vCPUs (AMD EPYC, Intel Xeon).", "HSE06 single point, 4 runs (162 atoms): 445 to 780 s each on 16 vCPUs (AMD EPYC, Intel Xeon)."]}